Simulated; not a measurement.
{"formula": "TiPt2Zn", "space_group": "I4/mmm", "property": "electric field gradients and quadrupole couplings", "method": {"name": "r²SCAN", "program": "dft", "known_error": "These runs use's own PAW data, which differ from the ground state's."}, "notes": ["The gradients are for atoms at rest. Vzz is the tensor's principal value of largest size. A coupling is the size of eQVzz/h, for the isotope's tabulated quadrupole moment Q (Stone, IAEA, INDC(NDS)-0833, 2021).", "Spin–orbit coupling is left out, which can move the gradients at and beside Pt. In our tests it moved some heavy elements' by next to nothing, and Bi's in Bi₂Se₃ by over half.", "We haven't compared a gradient at Pt with measurement, so the known error doesn't cover it."], "caution": "Some of these results are doubtful; see the notes after them.", "structure": {"cell": {"a": 3.961, "c": 7.474}, "sites": [["Ti", "2a", 0, 0, 0], ["Pt", "4d", 0, 0.5, 0.25], ["Zn", "2b", 0, 0, 0.5]], "relaxed_in": "r²SCAN", "starting_structure": "a calculated one from the Alexandria database"}, "values": {"sites": {"Ti": {"Vzz_1e21_V_per_m2": -0.57, "asymmetry": 0.0, "isotope": "49Ti", "quadrupole_coupling_size_MHz": 3.42, "highest_NQR_line_MHz": 0.732}, "Pt": {"Vzz_1e21_V_per_m2": -3.22, "asymmetry": 0.0, "Vzz_axis": "along c"}, "Zn": {"Vzz_1e21_V_per_m2": 0.08, "asymmetry": 0.0, "isotope": "67Zn", "quadrupole_coupling_size_MHz": 0.242, "highest_NQR_line_MHz": 0.073}}}, "ground_state": {"method": "r²SCAN", "program": "dft", "energy_above_hull_meV_per_atom": 0, "magnetic_order": "none"}, "notes_on_the_results": {"notes": ["By Löwdin's projections in the DFT code, Pt's d orbitals hold 9.03 electrons, and dxy + dx²−y² − (dxz + dyz)/2 − dz² is −0.07, with z along the axis of Vzz. These counts move charge from anions to cations, so they compare only between sites with like neighbours, and to about 0.03 electron. A positive imbalance makes Vzz more positive, but uneven p orbitals, which aren't counted, often outweigh it.", "The gradient at Pt is what is left of large parts that cancel.", "At Ti and Zn, a coarser mesh of k-points may change the gradient by up to a quarter, or by 0.04 × 10²¹ V/m² where it is small."]}, "run_times": {"this_property": ["r²SCAN single point with electric field gradients (4 atoms, 18,000 k-points): 44 s on 4 vCPUs (Intel Xeon).", "r²SCAN single point with electric field gradients on a coarser k-mesh as a check (4 atoms, 6,912 k-points): 30 s on 4 vCPUs (Intel Xeon).", "r²SCAN single point (4 atoms, 3,456 k-points): 18 s on 4 vCPUs (AMD EPYC).", "Together these used 6.1 vCPU-minutes."]}}